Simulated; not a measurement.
{"formula": "Cs2UBr2Cl4", "space_group": "I4/mmm", "property": "relaxed structure and formation energy", "method": {"name": "r²SCAN+U (U = 1 eV on uranium)", "program": "dft", "known_error": "On oxides and halides of Ce and uranium in our tests, it missed measured formation enthalpies by 0.04 eV per atom on average."}, "notes": ["A learned potential took the relaxation's first steps, and DFT finished it. No distortion of lower symmetry was looked for, except any that an order of spins or orbitals brings, so the crystal may be unstable against one.", "The values with spin–orbit coupling rest on a further run, with no atom moved and the spins started along c. All the others leave it out.", "The hull is built from a list of measured and predicted phases of these elements, in the same method. Most of those were relaxed by a learned potential and then loosely by DFT, which in a few left the potential's cell as it was.", "The energies of the metals with a U, and of O₂, F₂ and Cl₂, each have a shift that is fitted to measured formation enthalpies.", "The formation energy is relative to bcc Cs, uranium's fitted energy, solid Br₂ and Cl₂'s fitted energy.", "The moments on uranium are the spins alone, without the orbital moment, which opposes the spin and is usually as large or larger. The real moments on uranium, and their order, may be quite different, or they may vanish.", "Uranium has no stable isotope, so this crystal is radioactive.", "The formation energy isn't corrected for spin–orbit coupling.", "In our tests on UO₂, CeO₂ and CeF₃, the gap in r²SCAN+U was about 1 to 3 eV too narrow (against the measured gaps in Chen and Kaltsoyannis, J. Phys. Chem. C 126, 11426, 2022; Lukens et al., Chemical Science, 2023; and Itoh et al., Journal of Luminescence, 2009).", "With spin–orbit coupling a gap in r²SCAN+U is usually too narrow, so it needn't be nearer the real one than the gap without.", "r²SCAN+U can choose the wrong magnetic order, or give one to a crystal that really has none."], "caution": "Some of these results are doubtful; see the notes after them.", "structure": {"cell": {"a": 7.679, "c": 11.059}, "sites": [["Cs", "4d", 0, 0.5, 0.25], ["U", "2a", 0, 0, 0], ["Br", "4e", 0, 0, 0.2548], ["Cl", "8h", 0.2408, 0.2408, 0]], "relaxed_in": "r²SCAN+U (U = 1 eV on uranium)", "before_relaxation": {"source": "a calculated one, made by putting other elements into a structure from the Materials Project or the Crystallography Open Database and relaxing it with the learned potential PET-OMat", "space_group": "Fmmm", "cell": {"a": 11.008, "b": 11.205, "c": 11.296}, "sites": [["Cs", "8f", 0.25, 0.25, 0.25], ["U", "4a", 0, 0, 0], ["Br", "8i", 0, 0, 0.2486], ["Cl", "8g", 0.2375, 0, 0], ["Cl", "8h", 0, 0.2337, 0]]}}, "values": {"formation_energy_eV_per_atom": -2.157, "energy_above_hull_meV_per_atom": 3, "band_gap_eV": 1.8, "gap_is_direct": false, "least_direct_gap_eV": 1.81, "density_g_per_cm3": 4.1, "volume_Å3_per_atom": 36.23, "magnetic_order": "ferromagnetic", "kind_of_order_is_decided_in_this_method": false, "net_moment_μB_per_formula_unit": 2.0, "band_gap_with_spin_orbit_eV": 1.69, "dimensions_of_bonding": 3, "is_polar": false, "nearest_neighbours_Å": {"U–Cl": 2.62, "U–Br": 2.82, "Cs–Br": 3.84}, "neighbours": {"Cs": "4 Br at 3.84 Å and 8 Cl at 3.88 Å [CsBr₄Cl₈ cuboctahedron]", "U": "4 Cl at 2.62 Å and 2 Br at 2.82 Å [UCl₄Br₂ octahedron]", "Br": "1 U at 2.82 Å and 4 Cs at 3.84 Å", "Cl": "1 U at 2.62 Å and 4 Cs at 3.88 Å"}, "lowest_mixture_of_other_formulas": [{"formula": "Cs2UCl6", "space_group": "P-3m1", "share_of_atoms": 0.667, "formation_energy_eV_per_atom": -2.285, "structure_is_from": "the Materials Project"}, {"formula": "Cs2UBr6", "space_group": "I4/mmm", "share_of_atoms": 0.333, "formation_energy_eV_per_atom": -1.912, "structure_is_from": "the Materials Project"}], "energy_above_that_mixture_meV_per_atom": 3}, "notes_on_the_results": {"notes": ["The crystal's relaxation began in space group Fmmm with 9 atoms in the primitive cell, and ended within 0.03 Å of the higher symmetry of space group I4/mmm.", "Another structure of this formula, one from Alexandria in space group C2/m, lies 2 meV per atom below the crystal, which counts as a tie, and its volume is about 2% smaller.", "The magnetic order is undecided, since the lowest states are too close to rank with confidence. The spins lie 7.7 Å or more apart and hardly couple, so they would be paramagnetic at all but the lowest temperatures.", "Occupations of the f shells' natural orbitals, out of 1 for each spin, with U = 1 eV on uranium: U, majority 1.00 × 2, 0.14 × 2, 0.09, 0.06, 0.00 and minority 0.10 × 3, 0.04, 0.03 × 2, 0.00. These 5f orbitals are found without spin–orbit coupling, which would mix them, so the real states are combinations of them.", "The electrons with a U may settle in several states, and this is the lowest that a search found in this cell.", "The band gap is indirect, from a point near k = (0.25, 0, 0) to a point near k = (0.5, 0.5, 0.5). Both edges of the gap belong to the majority spin. The least direct gap within one spin lies at a point near k = (0.32, 0, 0). Here k is in the reciprocal axes of the conventional cell."]}, "run_times": {"relaxation_and_ground_state": ["r²SCAN+U single point, 10 runs: from 9 s (9 atoms, 3×3×3 k-mesh, light settings) to 62 s (18 atoms, 16 k-points, spin-polarised, light settings) on 4 vCPUs, summing to 4.0 min.", "r²SCAN+U single point (18 atoms, 32 k-points, spin-polarised, light settings): 12 s on 16 vCPUs (AMD EPYC).", "r²SCAN+U search for the lowest filling of the orbitals, 2 runs (9 atoms, 2×2×2 k-mesh, spin-polarised, light settings): 19 s to 2.1 min each on 4 vCPUs.", "r²SCAN+U relaxation (9 atoms, 3×3×3 k-mesh, spin-polarised, 9 steps): 2.1 min on 4 vCPUs (Intel Xeon).", "r²SCAN+U relaxation, 5 runs (spin-polarised): from 23 s (9 atoms, 5×5×5 k-mesh, 2 steps) to 2.5 min (18 atoms, 64 k-points, 2 steps) on 16 vCPUs, summing to 5.6 min.", "r²SCAN+U single point with band energies, 2 runs (9 atoms, 128 k-points, spin-polarised): 13 s (bands at 48 k-points) and 27 s (bands at 30 k-points) on 16 vCPUs.", "r²SCAN+U single point with band energies (9 atoms, 3×3×3 k-mesh, bands at 15 k-points, spin-polarised): 38 s on 4 vCPUs (Intel Xeon).", "r²SCAN+U+SOC single point with band energies, 2 runs (9 atoms, 3×3×3 k-mesh): 46 s (bands at 15 k-points) and 2.9 min (with a search for the band edges over many further k-points) on 16 vCPUs (Intel Xeon).", "Together these used 3.3 vCPU-hours."]}}